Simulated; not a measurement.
{"formula": "Ba3LaScS6", "space_group": "R-3c", "property": "dielectric response", "method": {"name": "r²SCAN perturbation theory for the field, and r²SCAN+rVV10 finite displacements for the vibrations, at 0 K", "program": "dft", "known_error": "In our tests against measurements, in r²SCAN, electronic permittivities over 5, in transition metals' compounds, were typically 16% too high (12 crystals), and static ones under 20 in those compounds were 13% off (10, mostly measured at room temperature)."}, "notes": ["The indices and the reflectance, at normal incidence, hold well below the gap and above the vibrations, and the polarisability is by Clausius and Mossotti's relation. A single permittivity is a mean over directions, and the single index and the reflectance follow from the mean electronic permittivity. The principal indices are listed lowest first, and the birefringence is their spread.", "Tensors have x along a and y in the plane of a and b, and a Born tensor is that of the atom at its site's listed position, with a row for each direction of the field.", "The listed frequencies are harmonic, at Γ and transverse, with each degenerate set given once. Stability away from Γ wasn't calculated.", "The remaining notes are on the crystal's structure and ground state.", "The gap in r²SCAN+rVV10 is typically 20 to 30% too narrow, by our tests."], "values": {"static_permittivity": 14.7, "electronic_permittivity": 5.41, "ionic_permittivity": 9.32, "refractive_index": 2.33, "principal_refractive_indices": [2.28, 2.28, 2.417], "birefringence": 0.136, "reflectance_below_the_gap": 0.159, "electronic_polarisability_Å3_per_formula_unit": 42.6, "static_permittivity_tensor": [[13.5, 0, 0], [0, 13.5, 0], [0, 0, 17.1]], "electronic_permittivity_tensor": [[5.2, 0, 0], [0, 5.2, 0], [0, 0, 5.84]], "born_charges_e": [{"site": "Ba", "mean": 2.74, "tensor": [[2.75, 0, 0], [0, 3.04, 0.46], [0, 0.26, 2.42]]}, {"site": "La", "mean": 3.73, "tensor": [[2.59, 0, 0], [0, 2.59, 0], [0, 0, 5.99]]}, {"site": "Sc", "mean": 3.56, "tensor": [[3.19, 0.12, 0], [-0.12, 3.19, 0], [0, 0, 4.29]]}, {"site": "S", "mean": -2.58, "tensor": [[-2.12, 0.46, -0.11], [0.31, -2.7, 0.12], [-0.06, 0.04, -2.92]]}], "infrared_active_frequencies_cm-1": [77, 81, 91, 98, 102, 130, 131, 137, 175, 194, 196, 215, 232, 234, 253, 280, 283], "permittivity_that_each_adds": [0.0, 0.0, 0.07, 0.0, 0.61, 0.01, 0.07, 3.24, 3.17, 0.04, 0.01, 0.01, 0.31, 0.3, 0.89, 0.2, 0.39], "other_optical_frequencies_cm-1": [61, 75, 75, 80, 90, 94, 95, 116, 128, 142, 142, 149, 165, 181, 183, 204, 222, 237, 242, 261, 271, 288, 291, 297, 310], "highest_polar_longitudinal_frequency_cm-1": 336}, "structure": {"cell": {"a": 12.09, "c": 14.207}, "sites": [["Ba", "18e", 0.3749, 0, 0.25], ["La", "6a", 0, 0, 0.25], ["Sc", "6b", 0, 0, 0], ["S", "36f", 0.0241, 0.1827, 0.3899]], "relaxed_in": "r²SCAN+rVV10", "starting_structure": "a guess, made by putting other elements into another crystal's structure, and relaxing or resizing it with learned potentials"}, "ground_state": {"method": "r²SCAN+rVV10", "program": "dft", "energy_above_hull_meV_per_atom": 0, "magnetic_order": "none"}, "notes_on_the_results": {"notes": ["Of the 9.32 that the ions add to the mean permittivity, 3.24 comes from the vibration at 137 cm⁻¹ (kinetic energy 58% S, 24% Ba and 14% Sc), 3.17 from that at 175 cm⁻¹ (66% S and 27% La) and 0.89 from that at 253 cm⁻¹ (51% S and 46% Sc). The lowest vibration that adds 0.1 or more is at 102 cm⁻¹ (64% La and 26% Ba), and adds 0.61. The polar vibrations' mean frequency, weighted by what each adds and taken over inverse squares, is 157 cm⁻¹.", "The lowest optical vibration's kinetic energy is 50% La, 35% Ba and 16% S, and the highest one's 100% S.", "The structure's symmetry forbids piezoelectricity."]}, "run_times": {"this_property": ["r²SCAN+rVV10 finite-difference Γ-point phonons with their ground state (22 atoms, 32 k-points): 2.8 min on 16 vCPUs (Intel Xeon).", "r²SCAN DFPT permittivity and Born charges with their ground state (22 atoms, 32 k-points, further k-points of its own for the field's response): 24 s on 16 vCPUs (AMD EPYC).", "Together these used 51 vCPU-minutes."]}}